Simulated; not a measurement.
{"formula": "CaScAlSiO6", "space_group": "C2", "property": "lattice thermal conductivity", "of": {"temperature_K": 600}, "method": {"name": "the phonons' Boltzmann equation with three-phonon, four-phonon and isotope scattering, and wave-like tunnelling between branches, on forces from r²SCAN", "program": "The DFT code, phono3py 4.13 and FourPhonon 1.3, with our own scripts for the force constants", "known_error": "In our test of r²SCAN near 300 K on 44 crystals that are bonded in three dimensions, it lay typically 13% above single crystals' measured values and 50% above polycrystals', and one in ten was off by a factor of 2."}, "notes": ["The crystal is taken as perfectly ordered, and any mixing of its elements on one kind of site, as in a solid solution, would usually lower the conductivity, and greatly if their masses differ widely.", "The conductivity is a mean over directions, for the perfect lattice as it is at 0 K, whether or not that survives to this temperature.", "The force constants were fitted to the forces in 142 randomly displaced supercells, with Born charges found by perturbation theory with r²SCAN.", "The strongest bonds set the cubic forces' share, which says little of a loosely held atom.", "The carriers' medians are weighted by the heat that each mode carries, and that of the free path needn't be the product of the other two. These medians follow whichever modes still carry the heat, so more scattering can raise them.", "Branches are counted from the lowest at each wavevector.", "The phonons' mesh has 350 wavevectors, and a listed mode's share of the heat is that of all its equivalent wavevectors together. The modes nearest Γ also stand for the longer waves that the mesh misses, so their shares, and those of the lowest frequencies, depend on the mesh.", "Tunnelling between branches is in the conductivity, and is left out of the shares of the heat and of the medians.", "An element's sites are numbered in the order in which the structure lists them.", "Wavevectors q are in the reciprocal axes of the conventional cell.", "The remaining notes are on the crystal's structure and ground state.", "The gap in r²SCAN is typically 20 to 30% too narrow, by our tests."], "values": {"conductivity_W_per_m_K": 3.4, "conductivity_by_axis_W_per_m_K": {"a": 3.0, "b": 2.9, "c": 4.2}, "principal_conductivities_W_per_m_K": [2.9, 3.0, 4.3], "isotopically_pure_conductivity_W_per_m_K": 3.4, "conductivity_in_100_nm_grains_W_per_m_K": 3.0, "conductivity_by_axis_within_one_100_nm_grain_W_per_m_K": {"a": 2.5, "b": 2.5, "c": 3.8}, "frequency_below_which_heat_is_carried_in_100_nm_grains_cm-1": {"50%": 96, "90%": 325}, "percent_of_heat_by_the_lowest_three_branches_in_100_nm_grains": 62, "lattice_thermal_diffusivity_mm2_per_s": 1.1, "isochoric_heat_capacity_MJ_per_m3_K": 3.15, "heat_carriers": {"median_free_path_nm": 12, "median_speed_km_per_s": 3.9, "median_lifetime_ps": 2.5, "percent_of_heat_capacity_that_carries_half_the_heat": 0.63}, "frequency_below_which_heat_is_carried_cm-1": {"50%": 82, "90%": 281}, "percent_of_heat_by_frequency_cm-1": {"0 to 50": 20, "50 to 100": 40, "100 to 150": 14, "150 to 200": 10, "200 to 250": 4, "250 to 300": 3, "300 to 350": 2, "350 to 400": 1, "400 to 450": 1, "450 to 500": 1, "over 500": 4}, "percent_of_heat_by_branch": {"1": 23, "2": 25, "3": 20, "4": 4, "5": 2, "6": 2, "7 to 60": 25}, "modes_that_carry_the_most_heat": [{"branch": 3, "at": "q = (1/5, 0, 0)", "equivalent_wavevectors": 2, "frequency_cm-1": 56, "speed_km_per_s": 7.8, "lifetime_ps": 13, "percent_of_heat": 5.1}, {"branch": 1, "at": "q = (1/5, 1/5, 0)", "equivalent_wavevectors": 4, "frequency_cm-1": 40, "speed_km_per_s": 3.9, "lifetime_ps": 20, "percent_of_heat": 3.6}, {"branch": 3, "at": "q = (0, 0, 1/7)", "equivalent_wavevectors": 2, "frequency_cm-1": 81, "speed_km_per_s": 8.6, "lifetime_ps": 4.8, "percent_of_heat": 3.0}, {"branch": 3, "at": "q = (0, 1/5, 0)", "equivalent_wavevectors": 2, "frequency_cm-1": 55, "speed_km_per_s": 7.3, "lifetime_ps": 7.4, "percent_of_heat": 2.8}, {"branch": 2, "at": "q = (0, 1/5, 0)", "equivalent_wavevectors": 2, "frequency_cm-1": 36, "speed_km_per_s": 4.8, "lifetime_ps": 16, "percent_of_heat": 2.7}, {"branch": 3, "at": "q = (1/5, 1/5, 0)", "equivalent_wavevectors": 4, "frequency_cm-1": 81, "speed_km_per_s": 7.2, "lifetime_ps": 3.2, "percent_of_heat": 2.1}, {"branch": 2, "at": "q = (1/5, 0, −1/7)", "equivalent_wavevectors": 2, "frequency_cm-1": 48, "speed_km_per_s": 4.8, "lifetime_ps": 10, "percent_of_heat": 1.9}, {"branch": 2, "at": "q = (1/5, 0, 0)", "equivalent_wavevectors": 2, "frequency_cm-1": 34, "speed_km_per_s": 4.7, "lifetime_ps": 13, "percent_of_heat": 1.9}], "heat_capacity_weighted_anharmonic_linewidth_percent_of_frequency": 3.2, "cubic_forces_at_classical_thermal_displacements_percent_of_harmonic": 19, "four_phonon_percent_of_heat_carrying_phonons_scattering": 14, "tunnelling_percent_of_conductivity": 28}, "structure": {"cell": {"a": 9.913, "b": 8.987, "c": 5.466, "beta": 106.07}, "sites": [["Ca", "2a", 0, 0, 0], ["Ca", "2b", 0, 0.3779, 0.5], ["Sc", "2a", 0, 0.5903, 0], ["Sc", "2b", 0, 0.7828, 0.5], ["Al", "4c", 0.2109, 0.094, 0.5172], ["Si", "4c", 0.2071, 0.2777, 0.0146], ["O", "4c", 0.1062, 0.5935, 0.3822], ["O", "4c", 0.121, 0.7755, 0.8963], ["O", "4c", 0.1291, 0.9283, 0.4081], ["O", "4c", 0.1386, 0.4386, 0.9254], ["O", "4c", 0.146, 0.1709, 0.7626], ["O", "4c", 0.1475, 0.2117, 0.2439]], "relaxed_in": "r²SCAN", "starting_structure": "a calculated one from the Alexandria database"}, "ground_state": {"method": "r²SCAN", "program": "dft", "energy_above_hull_meV_per_atom": 12, "magnetic_order": "none"}, "notes_on_the_results": {"notes": ["The direction of the lowest principal value lies along b.", "The conductivity would be 13% higher without four-phonon scattering, and unchanged in the relaxation-time approximation.", "Our own correction for the longest sound waves, which phono3py's mesh samples poorly, gives 11% of the conductivity.", "The grains' walls are taken to scatter every phonon. The conductivity in grains includes 0.95 W/(m K) of tunnelling, which was calculated again with the walls' scattering added to the modes' widths. The values by axis within one grain include tunnelling.", "Tunnelling isn't calculated again for the mean values without four-phonon scattering and with one isotope of each element, but is held at 0.95 W/(m K).", "By the fitted force constants, the lowest optical mode at Γ is 109 cm⁻¹, with 72% of its kinetic energy on Ca (39% on Ca2 and 33% on Ca1) and 11% on O; and the lowest mode of the waves that double the cell, at q = (1/2, 1/2, 0), is 83 cm⁻¹, with 30% of its kinetic energy on Ca (17% on Ca2 and 13% on Ca1), 29% on O, 21% on Sc (11% on Sc2 and 10% on Sc1) and 11% on Al. A mode can be low because its atoms are heavy, so these shares needn't show which atom is held most loosely.", "A separate calculation of its harmonic spectrum, by frozen waves, found no imaginary mode at its own wavevectors."]}, "run_times": {"this_property": ["Drawing of randomly displaced supercells: 3 s on 4 vCPUs (AMD EPYC).", "r²SCAN single point, 124 runs: from 5 s (60 atoms, 2×2×2 k-mesh) to 28 s (100 atoms, 2×2×2 k-mesh) on 16 vCPUs (AMD EPYC), summing to 25 min.", "r²SCAN single point, 22 runs: from 16 s (60 atoms, 4 k-points) to 25 s (100 atoms, 2 k-points) on 4 vCPUs (AMD EPYC), summing to 7.8 min.", "r²SCAN DFPT permittivity and Born charges with their ground state (20 atoms, 45 k-points, further k-points of its own for the field's response): 16 s on 16 vCPUs (AMD EPYC).", "phono3py and FourPhonon, phonon Boltzmann transport with three-phonon scattering and randomly sampled four-phonon processes, after a fit of force constants to given forces (20 atoms, 350 three-phonon q-points): 13 min on 16 vCPUs (AMD EPYC).", "Together these used 11 vCPU-hours."]}}